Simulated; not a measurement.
{"film": "amorphous HfAl₂O₅", "gas": "Ne", "method": "Plane-wave PAW DFT in VASP 6.6.1, at Γ, in fixed periodic cells with one neutral molecule or atom of the gas. The learned potential PET-MAD-S 1.6, with D3, proposed the sites and paths, and chose the optimiser's steps. Any structure here was then relaxed on r²SCAN+rVV10's own forces, with a cutoff of 400 eV and VASP's standard PAW datasets for most non-metals. Those settings also gave the vibrations, and leave multiple bonds such as N₂'s about 1% too long. Energies are single points at those structures, with more accurate datasets and a cutoff of 600 eV, in r²SCAN+rVV10, rev-vdW-DF2, PBE0-D3(BJ) and r²SCAN. The last lacks long-range dispersion, and any of them may prefer another site or path than the first's. Spin is assumed to be absent. Energies have no zero-point or thermal term, unless they say so.", "cells": "The film is modelled by 6 periodic cells, with no surface, which were chosen from 8 for a low energy and a wide gap. First the learned potential PET-MAD-S 1.6 quenched them from the melt at a median of about 70 K/ps, with springs to keep hot anions from pairing. r²SCAN, in an earlier build of our DFT code, then aged each by keeping whichever of over 100 local disturbances lowered it, and r²SCAN+rVV10 relaxed it to zero stress. This case tried 5 of them, with their atoms relaxed again in VASP.", "check_against_measurements": "This case has no verdict of its own. r²SCAN+rVV10's medians, with zero-point energy, were compared with measurements by marks that were set beforehand. Plain, melt-quenched amorphous SiO₂ passes, against silica glass. For He, Ne, H₂, O₂, Ar and N₂ the barriers to diffusion are off by 0.11 eV (14%) on average, and the permeabilities, at 200 to 1,000 °C, by a factor of 5. With Kr too, the permeabilities' activation energies are off by 0.16 eV (19%). Ar's barriers are too high, and O₂'s and N₂'s too low. SiO₂ of ordinary density that was built by bond switching is too open: its permeabilities are about 30 times too high, and their activation energies just miss their mark of 25%. A looser set of four barriers to diffusion, whose real films may differ from these cells, is off by 44%, and misses its mark of 35%. He's in amorphous ZrSiO₄ is within 1%, and water's is too low by under 10% in SiO₂ and by about a quarter in porous SiCOH, but H₂'s in hydrogenated carbon is six times too high. Against membranes that probably have pores or defects, with no mark, the activation energies of He and H₂ in SiC:H are six to eight times too high, and in the most methylated SiCOH, He's is about 20% too high and CO₂'s a third of the measured one. So a deposited film may pass a gas far more easily than these cells do.", "known_errors": "These are of the barrier to permeation in r²SCAN+rVV10, with percentages of the values' mean size. A case's cells scatter by 0.42 eV (37%) on average, as a standard deviation, so a median of five is itself rough. In cells of 22 films, nearly all of light elements, eight k-points or single points in a second code (our DFT code) each moved it by under 0.01 eV (under 1%) on average. Relaxing at the final settings moved it by 0.02 eV (1%), mostly through one cell that fell by a fifth. In the learned potential, eight copies of the cell with one molecule lowered it by 0.04 eV (3%) on average, and by up to 0.12 eV, in the 20 that converged. A harder search from another seed gave the same value, to 0.03 eV, in 24 of 28 cells, a lower one in two, a higher one in one, and no path in one. ", "film_alone": {"atoms_in_a_cell": {"Al": 28, "Hf": 14, "O": 70}, "density_g_per_cm3": 5.81, "median_gap_at_Γ_eV": {"r²SCAN+rVV10": 4.54, "rev-vdW-DF2": 3.98, "PBE0-D3(BJ)": 6.43, "r²SCAN": 4.63}}, "definitions": "A cell's path is the lowest that was found on which the gas can go on without end, in any one direction, through the periodic film. A window is a narrow place between two voids, and a top is a maximum of the energy along a path. The barrier to permeation is the highest top's energy minus the free gas's, and is negative where the whole path lies below that. The barrier to diffusion is that top's energy minus the cell's lowest site's, for a gas that has come to equilibrium among the sites. The gas has to stay whole, with no new covalent bond, though it may bind to a metal's ion, and H₂O, NH₃, HF and H₂ to any cation. Nothing here includes pinholes, cracks, grain boundaries, pores wider than a cell or transport after a reaction, any of which can carry far more in a real film. The potential searched the windows, dropping any hop in which the gas reacts, and it alone shows that a path joins up. DFT converged those of its tops that could be the highest, and their rivals, and then relaxed to both sides of the highest. A ring is a loop of the film's bonds at that top. The gas is followed in straight lines from the top to the minima on both sides, and may cross the smallest ring well before or after the top, which counts only if that ring is still whole. A larger ring is also named if one was found around the gas at the top. A top's lowest vibration is taken for the one along the path, and is left out. The gas's vibrations are harmonic, with the film held. One whose force constant is negative or under 0.05 eV/Å² is listed as soft, and is raised to that wherever it's used. The film's strain energy is that of its atoms as they stand, with the gas taken away, minus the relaxed film's. Two of the film's atoms count as bonded up to 0.33 Å beyond their covalent radii's sum, but not a metal to a metal, Si or Ge, nor two cations that only share an edge. A bond is listed as broken or made only if their distance also changes by more than 0.5 Å.", "cells_with_a_value": 5, "doubts": ["Some of these results are doubtful; see the notes after them."], "median_barrier_to_permeation_eV": {"r²SCAN+rVV10": 2.82, "rev-vdW-DF2": 2.95, "PBE0-D3(BJ)": 3.07, "r²SCAN": 2.99}, "methods_with_dispersion_agree_on_that": {"on_the_sign": true, "spread_eV": 0.25, "as_a_percent_of_r²SCAN+rVV10's": 9}, "median_barrier_to_diffusion_eV": {"r²SCAN+rVV10": 2.34, "rev-vdW-DF2": 2.24, "PBE0-D3(BJ)": 2.42, "r²SCAN": 2.36}, "r²SCAN+rVV10's_medians_with_the_gas's_zero-point_energy_eV": {"permeation": 2.87, "diffusion": 2.35}, "rough_permeability": {"about": "By transition-state theory at each cell's highest top alone: (kT/h) × (q_top/q_gas) × exp(−E/kT) × L²/(3V) ÷ RT. E is the barrier to permeation with no zero-point energy, L the path's repeat and V the cell's volume. q_top is the partition function of the gas's vibrations there, less the lowest, and q_gas the free ideal gas's in a unit volume, both from the bottoms of their wells. Every method takes r²SCAN+rVV10's vibrations. For a dilute gas, the flux through a film is this times the difference in pressure, divided by the thickness. It leaves out other paths and tops, tunnelling, the film's own motion and any change in the film on heating. It's therefore uncertain by a power of ten at best, and by many where the barrier is high, the film is cold or the cells differ.", "median_log10_of_mol_per_m_s_Pa": {"25 °C": {"r²SCAN+rVV10": -62.3, "rev-vdW-DF2": -64.5, "PBE0-D3(BJ)": -66.6, "r²SCAN": -65.2}, "200 °C": {"r²SCAN+rVV10": -44.5, "rev-vdW-DF2": -45.9, "PBE0-D3(BJ)": -47.2, "r²SCAN": -46.3}, "400 °C": {"r²SCAN+rVV10": -35.5, "rev-vdW-DF2": -36.5, "PBE0-D3(BJ)": -37.4, "r²SCAN": -36.8}}, "r²SCAN+rVV10's_in_each_cell": {"25 °C": [-45.0, -62.3, -71.3, -65.0, -54.3], "200 °C": [-33.6, -44.5, -50.2, -46.2, -39.5], "400 °C": [-27.8, -35.5, -39.5, -36.7, -32.0]}}, "by_cell": {"cell 1": {"search": "The potential tried 71 windows and relaxed 12 hops among 26 sites, in 7,841 force calls. The path repeats after 11.0 Å. DFT was run at 2 of its 6 tops, and at 1 of rival paths.", "highest_top": {"energy_above_the_free_gas_eV": {"r²SCAN+rVV10": 1.8, "rev-vdW-DF2": 2.07, "PBE0-D3(BJ)": 1.97, "r²SCAN": 1.95}, "r²SCAN+rVV10": {"it_is": "the highest of a few structures that were relaxed across the path, as no saddle converged near the proposed one", "zero-point_energy_above_the_free_gas's_eV": 0.04, "gas's_wavenumbers_per_cm": [290, 440], "nearest_contacts_Å": "Ne···O 2.19, Ne···O 2.24, Ne···O 2.38, Ne···O 2.40, Ne···O 2.42, Ne···Al 2.51", "gas's_Bader_charge": -0.07, "from_its_centre_to_the_untouched_film's_nearest_atom_Å": 1.87, "film's_largest_move_Å": "O 0.35", "film's_strain_energy_eV": 0.5, "film's_bonds_changed": "none", "film's_atoms_within_4_Å_of_that_centre": "O 0.24 -1.89 -1.07; O 0.28 1.67 1.48; O -0.76 1.85 -1.29; O 1.71 -0.91 1.42; O -2.23 0.42 0.85; Al 1.67 -1.86 -0.04; Hf 0.02 -0.35 -2.52; Al -2.28 0.91 -0.83; Al 0.83 2.67 0.01; Al -1.33 1.37 2.05; O -2.01 -0.50 -1.93; Al 1.87 0.96 1.91; O 2.42 1.79 0.34; O 1.79 0.45 -2.45; O -1.95 -1.97 2.13; O 3.09 -1.44 -1.00; Al -0.72 -3.37 -0.93; Al -3.20 -1.10 1.28; O -1.17 0.30 3.42; O 1.69 -3.58 0.31"}}, "barrier_to_diffusion_eV": {"r²SCAN+rVV10": 1.15, "rev-vdW-DF2": 1.13, "PBE0-D3(BJ)": 1.2, "r²SCAN": 1.16}, "the_step_across_that_top_in_r²SCAN+rVV10": {"gas's_move_Å": 3.8, "film's_largest_move_Å": 0.5, "smallest_ring_found_that_the_gas_passes_through": "Al₄HfO₅", "top_above_the_minima_on_its_two_sides,_at_the_relaxations'_settings_eV": [0.84, 0.38]}}, "cell 2": {"search": "The potential tried 72 windows and relaxed 39 hops among 31 sites, in 20,693 force calls. The path repeats after 10.7 Å. DFT was run at 1 of its 5 tops, and at 3 of rival paths.", "highest_top": {"energy_above_the_free_gas_eV": {"r²SCAN+rVV10": 2.82, "rev-vdW-DF2": 2.95, "PBE0-D3(BJ)": 3.07, "r²SCAN": 2.99}, "r²SCAN+rVV10": {"it_is": "a converged saddle", "zero-point_energy_above_the_free_gas's_eV": 0.05, "gas's_wavenumbers_per_cm": [270, 500], "nearest_contacts_Å": "Ne···Al 2.11, Ne···O 2.15, Ne···O 2.15, Ne···Hf 2.34, Ne···O 2.38, Ne···O 2.39", "gas's_Bader_charge": -0.07, "from_its_centre_to_the_untouched_film's_nearest_atom_Å": 1.65, "film's_largest_move_Å": "O 0.51", "film's_strain_energy_eV": 1.12, "film's_bonds_changed": {"made": {"Al–O": 1}}, "film's_atoms_within_4_Å_of_that_centre": "Al -0.25 -1.17 1.74; O -1.07 0.39 -1.82; O 0.87 0.27 1.95; Hf 0.93 0.38 -2.12; O -1.79 -1.46 0.57; O 2.08 1.08 -0.47; O 1.55 -1.42 -1.72; Al 2.55 0.38 1.24; O 1.30 -2.17 1.42; Hf -2.46 -0.88 -1.42; O -1.49 2.22 1.61; O -1.54 0.15 2.84; Al -0.18 1.43 2.90; O 0.49 2.35 -2.88; O -1.04 -2.27 2.90; O -1.46 -2.17 -2.84; O 0.77 2.91 2.48; O -0.06 3.81 -0.84"}}, "barrier_to_diffusion_eV": {"r²SCAN+rVV10": 2.34, "rev-vdW-DF2": 2.24, "PBE0-D3(BJ)": 2.42, "r²SCAN": 2.36}, "the_step_across_that_top_in_r²SCAN+rVV10": {"gas's_move_Å": 4.7, "film's_largest_move_Å": 0.3, "smallest_ring_found_that_the_gas_passes_through": "Al₂Hf₂O₄", "top_above_the_minima_on_its_two_sides,_at_the_relaxations'_settings_eV": [2.33, 1.74]}}, "cell 3": {"search": "The potential tried 74 windows and relaxed 46 hops among 43 sites, in 27,624 force calls. The path repeats after 10.5 Å. DFT was run at 4 of its 10 tops, and at 7 of rival paths.", "highest_top": {"energy_above_the_free_gas_eV": {"r²SCAN+rVV10": 3.34, "rev-vdW-DF2": 3.55, "PBE0-D3(BJ)": 3.52, "r²SCAN": 3.5}, "r²SCAN+rVV10": {"it_is": "a structure that was relaxed across the path, where the energy was still rising", "zero-point_energy_above_the_free_gas's_eV": 0.05, "gas's_wavenumbers_per_cm": [300, 480], "nearest_contacts_Å": "Ne···Al 2.02, Ne···O 2.12, Ne···O 2.20, Ne···O 2.22, Ne···O 2.27, Ne···O 2.58", "gas's_Bader_charge": -0.08, "from_its_centre_to_the_untouched_film's_nearest_atom_Å": 1.75, "film's_largest_move_Å": "O 0.98", "film's_strain_energy_eV": 1.46, "part_of_that_which_stays_once_the_film_is_relaxed_without_the_gas_eV": 0.39, "film's_bonds_changed": {"broken": {"Al–O": 1, "Hf–O": 1}, "made": {"Al–O": 2, "Hf–O": 2}}, "film's_atoms_within_4_Å_of_that_centre": "Al -1.27 0.43 1.52; O -0.13 -1.60 -1.39; O -1.49 1.61 0.19; O 0.37 0.37 2.16; O 0.97 1.07 -1.76; O 2.56 0.00 0.32; Al 2.04 1.55 -0.36; Al 1.73 -0.85 1.78; O -1.94 -1.28 1.35; O 1.09 -2.35 1.00; Hf -1.04 2.09 -1.81; Hf -0.77 -2.88 0.29; Hf 1.54 -1.19 -2.35; Al -1.65 -1.24 -2.26; O -2.89 -0.80 -1.07; O 1.39 2.84 0.63; O -1.47 0.46 -2.90; O -2.43 0.82 2.81; O -2.00 -3.01 -1.52; O 2.25 -2.96 -1.47"}}, "barrier_to_diffusion_eV": {"r²SCAN+rVV10": 2.9, "rev-vdW-DF2": 2.89, "PBE0-D3(BJ)": 2.87, "r²SCAN": 2.89}}, "cell 4": {"search": "The potential tried 72 windows and relaxed 41 hops among 32 sites, in 17,850 force calls. The path repeats after 10.7 Å. DFT was run at 3 of its 4 tops, and at 2 of rival paths.", "highest_top": {"energy_above_the_free_gas_eV": {"r²SCAN+rVV10": 2.97, "rev-vdW-DF2": 3.16, "PBE0-D3(BJ)": 3.18, "r²SCAN": 3.13}, "r²SCAN+rVV10": {"it_is": "a converged saddle", "zero-point_energy_above_the_free_gas's_eV": 0.05, "gas's_wavenumbers_per_cm": [350, 460], "nearest_contacts_Å": "Ne···Al 2.15, Ne···O 2.16, Ne···Al 2.20, Ne···O 2.22, Ne···O 2.27, Ne···O 2.41", "gas's_Bader_charge": -0.1, "from_its_centre_to_the_untouched_film's_nearest_atom_Å": 1.65, "film's_largest_move_Å": "O 0.53", "film's_strain_energy_eV": 0.79, "film's_bonds_changed": "none", "film's_atoms_within_4_Å_of_that_centre": "Al 1.47 -1.31 -0.86; O -0.57 1.64 -1.29; Al -0.09 -0.86 2.02; O 1.24 -1.61 0.89; O -1.21 0.55 1.84; O -0.04 -1.42 -1.95; O 2.21 0.30 -1.00; Hf -0.84 2.36 0.68; O -2.46 -0.83 0.10; Hf -2.03 0.23 -1.67; O 1.18 -0.01 2.86; Hf 1.42 2.14 -1.87; Al -2.96 0.48 1.33; O -2.86 1.60 -0.21; Al 2.54 -1.02 2.09; O 0.95 3.33 0.04; O 1.04 0.74 -3.41; O -0.93 -2.11 2.83; O 0.32 2.74 2.42; O 3.30 0.52 1.53; Al -2.95 -2.34 -0.61; Al -0.02 -0.85 -3.75; O 2.88 -2.21 -1.49; Al 3.80 0.96 -0.18; O -1.65 -3.51 -0.72; O -2.79 -1.75 -2.26"}}, "barrier_to_diffusion_eV": {"r²SCAN+rVV10": 2.46, "rev-vdW-DF2": 2.46, "PBE0-D3(BJ)": 2.51, "r²SCAN": 2.47}, "the_step_across_that_top_in_r²SCAN+rVV10": {"gas's_move_Å": 4.7, "film's_largest_move_Å": 0.2, "smallest_ring_found_that_the_gas_passes_through": "Al₂Hf₂O₄", "top_above_the_minima_on_its_two_sides,_at_the_relaxations'_settings_eV": [1.84, 2.31]}}, "cell 5": {"search": "The potential tried 72 windows and relaxed 46 hops among 38 sites, in 18,791 force calls. The path repeats after 10.9 Å. DFT was run at 1 of its 6 tops, and at 1 of rival paths.", "highest_top": {"energy_above_the_free_gas_eV": {"r²SCAN+rVV10": 2.34, "rev-vdW-DF2": 2.6, "PBE0-D3(BJ)": 2.53, "r²SCAN": 2.48}, "r²SCAN+rVV10": {"it_is": "a converged saddle", "zero-point_energy_above_the_free_gas's_eV": 0.05, "gas's_wavenumbers_per_cm": [370, 460], "nearest_contacts_Å": "Ne···O 2.18, Ne···Hf 2.24, Ne···O 2.27, Ne···Al 2.30, Ne···O 2.32, Ne···O 2.37", "gas's_Bader_charge": -0.06, "from_its_centre_to_the_untouched_film's_nearest_atom_Å": 2.01, "film's_largest_move_Å": "O 0.62", "film's_strain_energy_eV": 0.72, "film's_bonds_changed": {"made": {"Al–O": 1}}, "film's_atoms_within_4_Å_of_that_centre": "O -1.53 1.50 -0.41; Hf 2.18 -0.41 -0.32; O 0.86 -1.95 0.79; Al -0.91 -2.03 0.59; O 1.52 1.75 -0.08; O -1.90 -1.25 -0.66; Al -0.11 2.40 0.27; Al -2.46 0.26 0.52; O 1.28 -0.93 -2.08; O -1.84 -0.96 1.76; O -0.10 2.40 2.06; O 3.04 -0.78 1.50; O -2.74 1.54 1.87; Al -2.50 -1.92 -2.15; Al -1.52 1.86 3.05; Al -2.27 2.84 -1.39; O -0.76 3.80 -0.43; Al 0.72 -0.93 -3.72; O 3.83 0.78 -0.49; O 3.33 -1.93 -0.94; O -1.45 -3.40 1.51"}}, "barrier_to_diffusion_eV": {"r²SCAN+rVV10": 2.15, "rev-vdW-DF2": 2.23, "PBE0-D3(BJ)": 2.2, "r²SCAN": 2.16}, "the_step_across_that_top_in_r²SCAN+rVV10": {"gas's_move_Å": 4.6, "film's_largest_move_Å": 0.7, "smallest_ring_found_that_the_gas_passes_through": "Al₃HfO₄", "top_above_the_minima_on_its_two_sides,_at_the_relaxations'_settings_eV": [1.7, 1.74]}}}, "notes_on_the_results": {"doubts": ["The relaxations from the two sides of cell 3's highest top ended in about the same place, so DFT hasn't shown what it joins.", "At cell 3's highest top, no saddle was accepted, and the energy was still rising along the proposed direction, so that value could be too low or too high."]}, "run_times": ["r²SCAN+rVV10 relaxation and vibrations of the free gas, in VASP (1 atoms): 50 s on 16 vCPUs (AMD EPYC).", "single points in r²SCAN+rVV10, then rev-vdW-DF2, then r²SCAN, then PBE0-D3(BJ), in VASP, 16 runs (1 to 113 atoms): 209 to 3,102 s each on 16 vCPUs (AMD EPYC, Intel Xeon).", "r²SCAN+rVV10 relaxation of the film alone, in VASP, 10 runs (112 atoms): 220 to 719 s each on 16 vCPUs (AMD EPYC).", "the search for sites and paths with the learned potential PET-MAD-S 1.6, 5 runs (113 atoms): 935 to 4,295 s each on 16 vCPUs (AMD EPYC, Intel Xeon).", "r²SCAN+rVV10 relaxation of the gas at a site, in VASP, 15 runs (113 atoms): 155 to 498 s each on 16 vCPUs (AMD EPYC, Intel Xeon).", "r²SCAN+rVV10 search for the saddle at a top, in VASP, 25 runs (113 atoms): 406 to 1,765 s each on 16 vCPUs (AMD EPYC, Intel Xeon).", "r²SCAN+rVV10 relaxations from both sides of the highest top, in VASP, 5 runs (113 atoms): 1,037 to 2,476 s each on 16 vCPUs (AMD EPYC, Intel Xeon).", "single points in r²SCAN+rVV10, in VASP, 10 runs (112 atoms): 252 to 640 s each on 16 vCPUs (AMD EPYC, Intel Xeon).", "r²SCAN+rVV10 vibrations of the gas in the held film, in VASP, 10 runs (113 atoms): 383 to 710 s each on 16 vCPUs (AMD EPYC, Intel Xeon)."]}